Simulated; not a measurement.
{"formula": "ZnGa2Te4", "space_group": "I-4", "property": "lattice thermal conductivity", "of": {"temperature_K": 300}, "method": {"name": "the phonons' Boltzmann equation with three-phonon, four-phonon and isotope scattering, and wave-like tunnelling between branches, on forces from r²SCAN+rVV10", "program": "The DFT code, phono3py 4.13 and FourPhonon 1.3, with our own scripts for the force constants", "known_error": "In our test of r²SCAN near 300 K on 44 crystals that are bonded in three dimensions, it lay typically 13% above single crystals' measured values and 50% above polycrystals', and one in ten was off by a factor of 2."}, "notes": ["The crystal is taken as perfectly ordered, and any mixing of its elements on one kind of site, as in a solid solution, would usually lower the conductivity, and greatly if their masses differ widely.", "The conductivity is a mean over directions, for the perfect lattice as it is at 0 K, whether or not that survives to this temperature.", "The force constants were fitted to the forces in 206 randomly displaced supercells, with Born charges found by perturbation theory with r²SCAN.", "The strongest bonds set the cubic forces' share, which says little of a loosely held atom.", "The carriers' medians are weighted by the heat that each mode carries, and that of the free path needn't be the product of the other two. These medians follow whichever modes still carry the heat, so more scattering can raise them.", "Branches are counted from the lowest at each wavevector.", "The phonons' mesh has 1,694 wavevectors, and a listed mode's share of the heat is that of all its equivalent wavevectors together. The modes nearest Γ also stand for the longer waves that the mesh misses, so their shares, and those of the lowest frequencies, depend on the mesh.", "Tunnelling between branches is in the conductivity, and is left out of the shares of the heat and of the medians.", "The grains' walls are taken to scatter every phonon. The values by axis within one grain have the bulk crystal's tunnelling.", "An element's sites are numbered in the order in which the structure lists them.", "Wavevectors q are in the reciprocal axes of the conventional cell.", "The values leave out spin–orbit coupling.", "The remaining notes are on the crystal's structure and ground state.", "The gap in r²SCAN+rVV10 is typically 20 to 30% too narrow, by our tests.", "With spin–orbit coupling a gap in r²SCAN+rVV10 is usually too narrow, so it needn't be nearer the real one than the gap without."], "values": {"conductivity_W_per_m_K": 5.6, "conductivity_by_axis_W_per_m_K": {"a": 5.4, "b": 5.4, "c": 6.0}, "isotopically_pure_conductivity_W_per_m_K": 5.7, "conductivity_in_100_nm_grains_W_per_m_K": 3.0, "conductivity_by_axis_within_one_100_nm_grain_W_per_m_K": {"a": 2.9, "b": 2.9, "c": 3.2}, "frequency_below_which_heat_is_carried_in_100_nm_grains_cm-1": {"50%": 41, "90%": 75}, "percent_of_heat_by_the_lowest_three_branches_in_100_nm_grains": 71, "lattice_thermal_diffusivity_mm2_per_s": 4.2, "isochoric_heat_capacity_MJ_per_m3_K": 1.33, "heat_carriers": {"median_free_path_nm": 88, "median_speed_km_per_s": 1.7, "median_lifetime_ps": 45, "percent_of_heat_capacity_that_carries_half_the_heat": 1.4}, "frequency_below_which_heat_is_carried_cm-1": {"50%": 33, "90%": 68}, "percent_of_heat_by_frequency_cm-1": {"0 to 20": 20, "20 to 30": 20, "30 to 40": 24, "40 to 50": 16, "50 to 60": 6, "60 to 70": 6, "70 to 80": 4, "over 80": 4}, "percent_of_heat_by_branch": {"1": 33, "2": 28, "3": 23, "4": 2, "5": 3, "6": 4, "7 to 21": 8}, "modes_that_carry_the_most_heat": [{"branch": 3, "at": "q = (1/11, 0, 0)", "equivalent_wavevectors": 4, "frequency_cm-1": 16, "speed_km_per_s": 3.1, "lifetime_ps": 170, "percent_of_heat": 2.8}, {"branch": 3, "at": "q = (1/11, 0, 1/7)", "equivalent_wavevectors": 8, "frequency_cm-1": 23, "speed_km_per_s": 3.4, "lifetime_ps": 87, "percent_of_heat": 2.7}, {"branch": 1, "at": "q = (1/11, 0, 1/7)", "equivalent_wavevectors": 8, "frequency_cm-1": 10, "speed_km_per_s": 1.7, "lifetime_ps": 290, "percent_of_heat": 2.2}, {"branch": 1, "at": "q = (1/11, 0, 0)", "equivalent_wavevectors": 4, "frequency_cm-1": 11, "speed_km_per_s": 2.3, "lifetime_ps": 200, "percent_of_heat": 1.8}, {"branch": 2, "at": "q = (1/11, 0, 0)", "equivalent_wavevectors": 4, "frequency_cm-1": 12, "speed_km_per_s": 2.2, "lifetime_ps": 200, "percent_of_heat": 1.7}, {"branch": 3, "at": "q = (1/11, 1/11, 1/7)", "equivalent_wavevectors": 8, "frequency_cm-1": 31, "speed_km_per_s": 3.5, "lifetime_ps": 53, "percent_of_heat": 1.6}, {"branch": 3, "at": "q = (0, 0, 1/7)", "equivalent_wavevectors": 2, "frequency_cm-1": 13, "speed_km_per_s": 3.2, "lifetime_ps": 250, "percent_of_heat": 1.6}, {"branch": 2, "at": "q = (1/11, 0, 1/7)", "equivalent_wavevectors": 8, "frequency_cm-1": 16, "speed_km_per_s": 2.3, "lifetime_ps": 97, "percent_of_heat": 1.4}], "heat_capacity_weighted_anharmonic_linewidth_percent_of_frequency": 0.81, "cubic_forces_at_classical_thermal_displacements_percent_of_harmonic": 19, "four_phonon_percent_of_heat_carrying_phonons_scattering": 8, "tunnelling_percent_of_conductivity": 1}, "structure": {"cell": {"a": 5.971, "c": 11.811}, "sites": [["Zn", "2a", 0, 0, 0], ["Ga", "2b", 0, 0, 0.5], ["Ga", "2c", 0, 0.5, 0.25], ["Te", "8g", 0.2327, 0.2645, 0.6335]], "relaxed_in": "r²SCAN+rVV10", "starting_structure": "a calculated one from the Materials Project"}, "ground_state": {"method": "r²SCAN+rVV10", "program": "dft", "energy_above_hull_meV_per_atom": 0, "magnetic_order": "none"}, "notes_on_the_results": {"notes": ["The conductivity would be 9% higher without four-phonon scattering, and 1% lower in the relaxation-time approximation.", "Our own correction for the longest sound waves, which phono3py's mesh samples poorly, gives 9% of the conductivity.", "By the fitted force constants, the lowest optical mode at Γ is 61 cm⁻¹, moving the atoms mostly perpendicular to c, with 70% of its kinetic energy on Te, 15% on Ga and 14% on Zn; and the lowest mode of the waves that double the cell, at q = (1/2, 1/2, 0), is 34 cm⁻¹, with 68% of its kinetic energy on Te and 23% on Ga (15% on Ga2). Under 40 cm⁻¹ the fit can be off by tens of cm⁻¹, and can hide a weak instability.", "A separate calculation of its harmonic spectrum, by frozen waves, found no imaginary mode at its own wavevectors."]}, "run_times": {"this_property": ["Drawing of randomly displaced supercells: 1 s on 4 vCPUs (AMD EPYC).", "r²SCAN+rVV10 single point, 162 runs: from 6 s (28 atoms, 2×2×2 k-mesh) to 24 s (35 atoms, 2×2×2 k-mesh) on 16 vCPUs, summing to 31 min.", "r²SCAN+rVV10 single point, 48 runs (21 atoms): from 14 s (9 k-points) to 42 s (12 k-points) on 4 vCPUs (AMD EPYC), summing to 19 min.", "r²SCAN DFPT permittivity and Born charges with their ground state (7 atoms, 75 k-points, 7×7×7 k-mesh for the density and further k-points of its own for the field's response): 2.4 min on 4 vCPUs (Intel Xeon 6975P-C).", "phono3py and FourPhonon, phonon Boltzmann transport with three-phonon scattering and randomly sampled four-phonon processes, after a fit of force constants to given forces (7 atoms, 1,694 three-phonon q-points): 5.6 min on 16 vCPUs (AMD EPYC).", "Together these used 11 vCPU-hours."]}}